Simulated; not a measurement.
{"formula": "La2Fe2Ge2N", "space_group": "C2/m", "property": "magnetic moments under pressure", "method": {"name": "r²SCAN, from cells of slightly less and more volume with the shape and atoms relaxed, at 0 K", "program": "dft", "known_error": "In our tests of r²SCAN on three strongly magnetic metals, the net moment's fall with pressure was within 12% of the measured one in two of them, but three times too small in YFe₂, and in 29 crystals whose d ln m/d ln V was 1 or more, another meta-GGA found no magnetic order in half, and typically differed by a factor of two in the rest."}, "notes": ["The remaining notes are on the crystal's structure and ground state.", "r²SCAN can give a metal moments that are too large, or that the real one lacks, and can choose the wrong order."], "caution": "The crystal's structure or ground state is in some doubt; see the notes after the results.", "values": {"log_moment_slope_with_log_volume": 0.84, "hydrostatic_bulk_modulus_GPa": 80.1}, "structure": {"cell": {"a": 11.292, "b": 4.03, "c": 7.212, "beta": 125.92}, "sites": [["La", "4i", 0.4468, 0, 0.7105], ["Fe", "4i", 0.1871, 0, 0.0728], ["Ge", "4i", 0.1759, 0, 0.7189], ["N", "2a", 0, 0, 0]], "relaxed_in": "r²SCAN", "starting_structure": "a calculated one, made by putting other elements into a structure from the Materials Project or the Crystallography Open Database and relaxing it with the learned potential PET-OMat"}, "ground_state": {"method": "r²SCAN", "program": "dft", "energy_above_hull_meV_per_atom": 4, "magnetic_order": "antiferromagnetic"}, "notes_on_the_results": {"notes": ["With 2% less and more volume (steps of 0.02 in ln V), and the shape and atoms relaxed, in the same magnetic order, the pressure changes by +1.63 and −1.57 GPa, which is a bulk modulus of 80.1 GPa. Each 1% of volume changes a by 0.29%, b by 0.11% and c by 0.30%, and the angles too.", "The integral of the spin density's size, which is 0.90 μB per atom, changes by −1.76% when squeezed and by +1.59% when stretched, so d ln m/d ln V is 0.84.", "The remaining notes are on the crystal's structure and ground state.", "In its magnetic order, a distortion shifts atoms by up to 0.03 Å, which is averaged out in the structure that is given."]}, "run_times": {"this_property": ["r²SCAN relaxation in a fixed cell, 11 runs (14 atoms, 378 k-points, spin-polarised): from 74 s (3 steps) to 3.0 min (5 steps) on 16 vCPUs, summing to 21 min."]}}